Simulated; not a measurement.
{"formula": "Ag3(SeO4)F", "space_group": "P-43m", "property": "large polarons", "method": {"name": "r²SCAN, by Fröhlich's model and Feynman's solution of it, from the band masses, the Born charges and the vibrations at Γ", "program": "dft", "known_error": "In our tests on six simple semiconductors and halides, the electrons' coupling lay within 20% of the value that follows from measurements in five (listed by Devreese, arXiv:cond-mat/0004497) and was half of it in CuCl (whose measured phonon we took from memory), and holes, edges of d or f bands and compounds of Pb, Bi or Po weren't tested."}, "notes": ["Spin–orbit coupling is left out. Where an edge is made of the levels of Se, other than s levels, it can change that carrier's mass severalfold, and the other values change with the mass.", "Masses are in electron masses, at the polar phonons' energy from each band edge, and α is the Fröhlich coupling. The model leaves out short-range forces, which can trap a carrier whatever its α.", "The remaining notes are on the crystal's structure and ground state.", "r²SCAN puts Cu's and Ag's filled d levels too high, so such a compound's gap is typically 0.8 to 1.5 eV too narrow, and can close."], "caution": "Some of these results are doubtful; see the notes after them.", "values": {"electron_frohlich_coupling": 1.73, "electron_polaron_binding_meV": 60, "electron_polaron_mass_m_e": 0.47, "hole_frohlich_coupling": 3.88, "hole_polaron_binding_meV": 140, "hole_polaron_mass_m_e": 4.2, "mean_longitudinal_polar_phonon_meV": 34}, "structure": {"cell": {"a": 5.101}, "sites": [["Ag", "3c", 0, 0.5, 0.5], ["Se", "1a", 0, 0, 0], ["O", "4e", 0.1874, 0.1874, 0.1874], ["F", "1b", 0.5, 0.5, 0.5]], "relaxed_in": "r²SCAN", "starting_structure": "a calculated one, made by putting other elements into a structure from the Materials Project or the Crystallography Open Database and relaxing it with the learned potential PET-OMat"}, "ground_state": {"method": "r²SCAN", "program": "dft", "energy_above_hull_meV_per_atom": 18, "magnetic_order": "none"}, "notes_on_the_results": {"notes": ["ε∞ is 3.99 and ε₀ is 9.21, and 1/ε∞ − 1/ε₀, as a mean over directions, is 0.142. The longitudinal polar modes that screen most lie between 19 and 105 meV. One mean stands for them only roughly.", "Electrons, at Γ: the conductivity mass is 0.34, and α uses ⟨√m⟩² = 0.34. Summed over the polar modes, α is 1.73, and with a mean phonon of 34 meV the length √(ħ/2mω) is 18.0 Å. The polaron is bound by 60.5 meV, and its mass is 0.47.", "Holes, at M: the conductivity mass is 1.7, and α uses ⟨√m⟩² = 1.7. Summed over the polar modes, α is 3.88, and with a mean phonon of 34 meV the length √(ħ/2mω) is 8.0 Å. The polaron is bound by 140 meV, and its mass is 4.2.", "With so narrow a calculated gap, ε∞ and a light band's mass can be far off, and the polarons' values with them."]}, "run_times": {"this_property": ["r²SCAN DFPT Γ-point phonons, permittivity and Born charges with their ground state (9 atoms, 108 k-points, further k-points of its own for the field's response): 62 s on 4 vCPUs (Intel Xeon).", "r²SCAN single point with band energies, 2 runs (9 atoms, 250 k-points, bands at 49 k-points): 14 s each on 4 vCPUs (AMD EPYC).", "Together these used 6.0 vCPU-minutes."]}}